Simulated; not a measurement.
{"formula": "Gd2ZrO5", "space_group": "Cmcm", "property": "surface energy and band edges", "of": {"face": "(0 0 1)", "termination": "Gd, with O at 0.23 Å beneath it as cut"}, "method": {"name": "r²SCAN on a slab, with HSE06 for the band edges that are marked so", "program": "dft", "known_error": "Magnets with a gap are untested, and on ten faces of other crystals ionisation energies were on average 0.8 eV too low in r²SCAN and 0.4 eV off in HSE06, and up to 1.7 and 1.1 too low."}, "notes": ["The slab was started in the crystal's magnetic order, and no other was tried at the face.", "The band edges are the crystal's own, and leave out the face's states in the gap.", "The moments are sizes, for each element's outermost atoms, however deep those lie. Each is within a sphere whose radius is about 0.4 of its atom's shortest bond, so a change in that bond at the face changes the value by that alone.", "The cut breaks 17.0 Gd–O (2.29 to 2.41 Å) bonds per nm², for the two new faces together.", "The slab's atoms weren't shaken in DFT, so any distortion that orders the orbitals at the face may have been missed. In our tests with a U on six faces whose ions have a choice of orbitals, shaking lowered two surface energies, by 12 and 23%.", "The slab is bare and stoichiometric. A learned potential (PET-OMat, with Tb for Gd) chose its cut and starting positions, from which r²SCAN relaxed it, with its middle held. A reconstruction may have been missed.", "The remaining notes are on the crystal's structure and ground state.", "The gap in r²SCAN is typically 20 to 30% too narrow, by our tests.", "r²SCAN can choose the wrong magnetic order, or give one to a crystal that really has none."], "caution": "Some of these results are doubtful; see the notes after them.", "values": {"surface_energy_J_per_m2": 1.33, "ionisation_energy_eV": 4.14, "electron_affinity_eV": -0.15, "ionisation_energy_hse06_eV": 4.87, "electron_affinity_hse06_eV": -0.61, "gap_at_face_eV": 3.16, "empty_surface_states_below_conduction_bottom_eV": 1.13, "tensile_surface_stress_averaged_over_directions_N_per_m": 1.0, "outer_atoms_move_out_from_slab_middle_A": {"Gd": -0.22}, "moment_within_spheres_of_topmost_atoms_μB": {"Gd": 6.76}, "their_moment_within_spheres_in_the_crystal_μB": {"Gd": 6.83}}, "structure": {"cell": {"a": 4.135, "b": 11.406, "c": 10.972}, "sites": [["Gd", "8f", 0, 0.1397, 0.0674], ["Zr", "4c", 0, 0.8252, 0.25], ["O", "4c", 0, 0.2671, 0.25], ["O", "8f", 0, 0.049, 0.6193], ["O", "8f", 0, 0.2884, 0.5883]], "relaxed_in": "r²SCAN", "starting_structure": "a calculated one, made by putting other elements into a structure from the Materials Project or the Crystallography Open Database and relaxing it with the learned potential PET-OMat", "slab": {"atoms": 32, "thickness_A": 21.9, "surface_cell": {"a": 4.13, "b": 6.07, "gamma": 70.1}}}, "ground_state": {"method": "r²SCAN", "program": "dft", "energy_above_hull_meV_per_atom": 54, "magnetic_order": "antiferromagnetic"}, "notes_on_the_results": {"notes": ["The lowest of the face's empty states lies only 0.98 eV under the vacuum level, and so may reach well outside the face."]}, "run_times": {"this_property": ["The learned potential PET-OMat, first guess at the structure, which DFT may not use (16 atoms): 8 s on 4 vCPUs (Intel Xeon).", "The learned potential PET-OMat, screening and relaxations of candidate slabs, 3 runs (at most 96 atoms): from 32 s (1 face) to 3.9 min (15 faces) on 16 vCPUs, summing to 5.7 min.", "r²SCAN relaxation in a fixed cell (48 atoms, 6 k-points, spin-polarised, cell with vacuum, 7 steps): 3.5 min on 4 vCPUs (AMD EPYC 9R45).", "r²SCAN single point, 3 runs (spin-polarised): from 52 s (16 atoms, 48 k-points) to 3.8 min (48 atoms, 8 k-points, cell with vacuum) on 4 vCPUs (Intel Xeon), summing to 5.5 min.", "r²SCAN relaxation in a fixed cell, 5 runs (spin-polarised, cell with vacuum): from 24 s (16 atoms, 16 k-points, 6 steps) to 4.8 min (128 atoms, 4 k-points, 7 steps) on 16 vCPUs (AMD EPYC), summing to 10 min.", "r²SCAN single point, 6 runs (spin-polarised, cell with vacuum): from 27 s (48 atoms, 4 k-points) to 2.1 min (128 atoms, 4 k-points) on 16 vCPUs (AMD EPYC), summing to 7.0 min.", "r²SCAN single point, 3 runs (16 atoms, spin-polarised): from 24 s (9 k-points, cell with vacuum) to 43 s (25 k-points, cell with vacuum) on 4 vCPUs (AMD EPYC), summing to 93 s.", "r²SCAN single point with band energies, 3 runs (spin-polarised, cell with vacuum): from 95 s (32 atoms, 25 k-points, bands at 32 k-points) to 7.3 min (128 atoms, 4 k-points, bands at 12 k-points) on 16 vCPUs (AMD EPYC), summing to 12 min.", "r²SCAN single point with band energies (16 atoms, 24 k-points, bands at 1 k-point, spin-polarised): 20 s on 4 vCPUs (AMD EPYC).", "HSE06 single point with band energies (16 atoms, 24 k-points, bands at 1 k-point, spin-polarised): 47 s on 16 vCPUs (AMD EPYC).", "HSE06 single point, 3 runs (spin-polarised, cell with vacuum): from 46 s (16 atoms, 9 k-points) to 8.4 min (80 atoms, 4 k-points) on 16 vCPUs (AMD EPYC), summing to 11 min.", "Together these used 13 vCPU-hours.", "These runs were for 3 cuts of its faces together."]}}